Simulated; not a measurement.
{"material": "amorphous Ge₃₈As₃₂S₃₀", "nominal_atomic_percent": {"As": 32.0, "Ge": 38.0, "S": 30.0}, "how_its_cells_were_made": "A learned potential (a NEP) cooled 6 melts of about 100 atoms (starting temperature 1200 K) at 0.7 K/ps, under 0.3 GPa, and another, PET-MAD, annealed them. VASP, in r²SCAN+rVV10 without spin, then relaxed each glass's atoms and volume at 0 K. The melts were cooled under a load, which was chosen to bring six trial glasses near their measured densities. So fast a quench leaves more disorder than a real glass has, and the composition may really crystallise or unmix.", "cell": "Number 4 of 6. One cell's values scatter about the glass's.", "atoms_in_the_cell": {"As": 32, "Ge": 38, "S": 30}, "structure": {"method": "A learned potential's quench, last relaxed in r²SCAN+rVV10 by our DFT code.", "cubic_cell_side_angstrom": 13.451, "positions_angstrom": {"As": [[5.22, 5.06, 2.86], [12.77, 2.1, 9.86], [12.34, 6.54, 11.56], [8.89, 12.48, 4.45], [7.48, 0.86, 8.56], [8.02, 1.95, 2.49], [8.97, 4.24, 10.56], [1.33, 4.72, 2.83], [11.31, 0.31, 2.33], [12.29, 2.89, 12.2], [9.42, 11.27, 6.56], [1.94, 9.45, 12.5], [9.67, 4.53, 4.73], [0.4, 4.85, 12.62], [7.62, 2.36, 11.48], [4.41, 1.32, 2.41], [10.09, 0.59, 0.16], [6.12, 9.47, 12.83], [3.28, 3.97, 6.65], [2.62, 7.18, 11.84], [10.62, 11.47, 3.04], [6.43, 2.0, 6.29], [9.51, 1.53, 7.42], [7.5, 5.5, 0.8], [12.74, 9.92, 9.49], [3.35, 4.76, 1.2], [7.9, 10.29, 0.82], [3.98, 7.05, 0.44], [6.57, 3.38, 0.08], [6.09, 6.23, 11.15], [4.35, 7.65, 10.15], [9.84, 1.31, 4.11]], "Ge": [[3.25, 5.15, 4.37], [7.39, 7.44, 6.55], [4.61, 11.58, 12.48], [11.39, 6.75, 7.55], [1.98, 4.8, 8.85], [7.6, 9.83, 10.93], [4.9, 4.22, 11.89], [12.55, 7.68, 4.53], [8.97, 4.24, 2.33], [0.74, 1.63, 13.23], [2.61, 11.44, 4.43], [13.36, 6.54, 9.24], [11.76, 12.63, 12.39], [2.41, 3.99, 11.26], [10.54, 2.91, 9.14], [3.6, 9.86, 2.77], [3.95, 12.0, 7.43], [7.13, 5.18, 9.18], [13.08, 3.91, 6.07], [5.94, 2.77, 3.71], [13.07, 8.97, 11.79], [2.18, 8.48, 1.31], [10.33, 6.84, 5.16], [1.95, 2.31, 1.95], [3.08, 0.47, 4.28], [9.91, 5.65, 13.14], [9.81, 9.06, 13.33], [5.71, 12.68, 2.07], [12.43, 11.36, 4.72], [4.0, 1.63, 6.25], [6.5, 10.2, 8.71], [6.99, 10.56, 3.29], [1.05, 7.19, 3.04], [10.86, 12.95, 7.63], [5.77, 4.27, 7.16], [12.12, 13.11, 9.91], [7.37, 12.14, 7.52], [8.34, 12.4, 13.14]], "S": [[0.32, 12.86, 13.36], [5.54, 8.83, 3.03], [3.5, 6.51, 8.43], [2.75, 7.38, 4.55], [0.01, 6.34, 6.19], [12.57, 9.49, 5.94], [8.54, 6.84, 8.34], [12.57, 13.12, 6.13], [11.74, 10.35, 13.25], [5.67, 12.13, 5.95], [2.32, 1.74, 11.61], [10.89, 4.16, 1.17], [4.52, 11.03, 9.36], [1.05, 1.27, 3.79], [9.31, 8.37, 11.24], [3.76, 11.65, 1.3], [0.53, 11.82, 9.68], [6.52, 5.68, 5.52], [8.62, 11.88, 10.97], [5.72, 8.73, 7.19], [11.12, 4.41, 7.52], [1.01, 8.57, 8.97], [8.67, 8.36, 4.97], [11.8, 3.92, 4.14], [5.59, 2.53, 10.47], [6.25, 13.28, 13.28], [2.36, 10.73, 6.53], [10.46, 7.48, 1.22], [3.24, 0.56, 8.07], [0.67, 11.26, 3.29]]}}, "density": {"method": "The volume that VASP's r²SCAN+rVV10 gave after the learned potential's quench.", "known_error": "It was about 4% under the measured density in 32 chalcogenide glasses and films.", "g_per_cm3": 4.18}, "thermal_conductivity": {"method": "Calculated by the harmonic theory of Allen and Feldman, in r²SCAN+rVV10 without spin, by our plane-wave PAW DFT code. That relaxed the cell's atoms again at its volume, to 0.003 eV/Å, and found its force constants by perturbation theory, at 300 eV and Γ. They were interpolated to 4×4×4 wavevectors. The long-ranged forces of the Born charges are left out in this cell, and the levels there are smeared by 0.05 eV. A mode's diffusivity sums its couplings to the others by the heat flux, and we gave that sum's delta function a Gaussian's standard deviation of 0.54 meV, which is four spacings of the lower half of the modes. The modes have Bose–Einstein statistics, and the structure is frozen at every temperature. Anharmonicity, the long free paths of sound waves, any electrons' heat and a film's interfaces are left out.", "known_error": "It usually reads low, and it failed its check on changes. For about 35 chalcogenide glasses and films at room temperature, it gave a median of about 0.75 of the measured value, and 0.6 to 1.15 for eight in ten. Most bulk selenides read about 0.7, as did Ge₂Sb₂Te₅, the best-measured film, while one laboratory's films and two Te-rich glasses mostly read high. It followed the changes among bulk Ge–Ga–Se glasses, but among like tellurides it did worse than assuming none. Other temperatures are unchecked, and many such glasses soften or crystallise below 600 K.", "at_300_k_w_per_m_k": 0.238, "along_x_y_and_z_at_300_k_w_per_m_k": [0.215, 0.259, 0.24], "by_temperature_w_per_m_k": {"100 K": 0.205, "150 K": 0.224, "200 K": 0.232, "250 K": 0.236, "300 K": 0.238, "400 K": 0.241, "500 K": 0.242, "600 K": 0.243}, "notes_on_the_results": {"cautions": ["Its response to a field was very uneven, or off by over 10% by the program's estimate, so it was run again without the field."]}}, "run_times": ["r²SCAN+rVV10 relaxation, perturbation theory with a field and Allen–Feldman sums in our DFT code (100 atoms): 673 s on 16 vCPUs (AMD EPYC).", "r²SCAN+rVV10 relaxation, perturbation theory and Allen–Feldman sums in our DFT code (100 atoms): 639 s on 16 vCPUs (AMD EPYC)."]}